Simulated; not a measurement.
{"formula": "NbCrGe", "space_group": "P-62m", "property": "core-level shift in X-ray photoemission", "of": {"line": "Cr 2p", "reference": "chromium, in space group 229"}, "method": {"name": "r²SCAN without spin–orbit coupling, with a core electron lifted to the Fermi level on one atom in a supercell of 81 atoms, and the valence electrons relaxed (ΔSCF). Our own script subtracts the reference crystal's result", "program": "VASP 6.6.1", "known_error": "Our only tests on magnets were ten lines of Fe, Co, Ni, NiO, Co₃Sn₂S₂, CuBi₂O₄ and VN (to which r²SCAN gives moments), of which divalent Cu's lay 1.5 eV below the measured one, and the others from 0.7 below to 0.4 above, while in ionic oxides without moments most lines were about 1 eV too high."}, "notes": ["A positive shift is a higher binding energy than the reference's. The initial-state part is from the level's depth in the ground state, and the screening part is positive where the hole is screened less well than in the reference. Satellites, vibrations and surfaces are left out.", "The level's depth is from the crystal's own cell, and the screening part from two runs of the supercell with the same settings, with the hole and without. There the hole's atom is a species of its own, and the others may have softer PAW files.", "The reference was calculated at its measured structure.", "The remaining notes are on the crystal's structure and ground state.", "r²SCAN puts the magnetic metals Cr, Fe and Co too low in energy beside many of their compounds, so one that has been made can seem unstable, most of all where that element is among its competing phases.", "r²SCAN can give a metal moments that are too large, or that the real one lacks, and can choose the wrong order.", "r²SCAN's large moments on Cr made several metals' volumes over 5% too large in our tests."], "caution": "The crystal's structure or ground state is in some doubt; see the notes after the results.", "structure": {"cell": {"a": 6.617, "c": 3.686}, "sites": [["Nb", "3f", 0.4159, 0, 0], ["Cr", "3g", 0.7512, 0, 0.5], ["Ge", "1a", 0, 0, 0], ["Ge", "2d", "1/3", "2/3", 0.5]], "relaxed_in": "r²SCAN", "starting_structure": "a calculated one from the Materials Project"}, "values": {"binding_energy_from_the_fermi_level_eV": 573.16, "binding_energy_shift_eV": -1.1, "initial_state_part_eV": -1.05, "screening_part_eV": -0.04, "counted_from": "the Fermi level", "reference_counted_from": "the Fermi level"}, "ground_state": {"method": "r²SCAN", "program": "our DFT code", "energy_above_hull_meV_per_atom": 13, "magnetic_order": "ferromagnetic"}, "notes_on_the_results": {"notes": ["The spins were started in the crystal's ferromagnetic order. The reference, chromium, is calculated with no moments allowed, so any shift includes what the moments themselves do. The calculated moment on Cr, if it is real, would split the line into a multiplet. That is left out, since the level is averaged over both spins, so a spectrum's tallest peak may lie elsewhere. The hole changes its atom's valence moment from 2.7 to 3.4 μB. A real line then has satellites, and this is the energy of its best screened part.", "The remaining notes are on the crystal's structure and ground state.", "Learned potentials relaxed some other structures of this formula and put them higher, and DFT didn't calculate them, so one may still be lower."]}, "run_times": {"this_property": ["VASP, r²SCAN ground state with its core levels, 2 runs: 15 s (1 atom, 26×26×26 k-mesh) and 7.1 min (9 atoms, 896 k-points, spin-polarised) on 16 vCPUs.", "VASP, r²SCAN ΔSCF core-level binding energy from a ground state and a core-hole run, 2 runs: 8.5 min (32 atoms, 4×4×4 k-mesh) and 4.4 h (81 atoms, 3×3×3 k-mesh, spin-polarised) on 16 vCPUs.", "Together these used 74 vCPU-hours.", "Its runs, timed or not, include those on its reference."]}}